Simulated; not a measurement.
{"formula": "HfRhAu2", "space_group": "Pmmn", "property": "electric field gradients and quadrupole couplings", "method": {"name": "r²SCAN", "program": "dft", "known_error": "These runs use's own PAW data, which differ from the ground state's."}, "notes": ["The gradients are for atoms at rest. Vzz is the tensor's principal value of largest size. A coupling is the size of eQVzz/h, for the isotope's tabulated quadrupole moment Q (Stone, IAEA, INDC(NDS)-0833, 2021).", "Spin–orbit coupling is left out, which can move the gradients at and beside Hf and Au. In our tests it moved some heavy elements' by next to nothing, and Bi's in Bi₂Se₃ by over half."], "caution": "Some of these results are doubtful; see the notes after them.", "structure": {"origin_choice": 2, "cell": {"a": 4.756, "b": 5.483, "c": 5.167}, "sites": [["Hf", "2a", 0.25, 0.25, 0.1356], ["Rh", "2b", 0.25, 0.75, 0.1496], ["Au", "4e", 0.25, 0.5016, 0.6525]], "relaxed_in": "r²SCAN", "starting_structure": "a calculated one, made by putting other elements into a structure from the Materials Project or the Crystallography Open Database and relaxing it with the learned potential PET-OMat"}, "values": {"sites": {"Hf": {"Vzz_1e21_V_per_m2": 9.96, "asymmetry": 0.75, "isotope": "177Hf", "quadrupole_coupling_size_MHz": 812, "highest_NQR_line_MHz": 163}, "Rh": {"Vzz_1e21_V_per_m2": 13.8, "asymmetry": 0.38}, "Au": {"Vzz_1e21_V_per_m2": -3.66, "asymmetry": 0.16, "Vzz_axis": "along its bonds to Hf and Rh", "isotope": "197Au", "quadrupole_coupling_size_MHz": 48.5, "highest_NQR_line_MHz": 24.3}}}, "ground_state": {"method": "r²SCAN", "program": "dft", "energy_above_hull_meV_per_atom": 10, "magnetic_order": "none"}, "notes_on_the_results": {"notes": ["At Au, a coarser mesh of k-points changes the gradient by 7%.", "By Löwdin's projections in the DFT code, Au's d orbitals hold 9.59 electrons, and dxy + dx²−y² − (dxz + dyz)/2 − dz² is +0.01, with z along the axis of Vzz. These counts move charge from anions to cations, so they compare only between sites with like neighbours, and to about 0.03 electron. A positive imbalance makes Vzz more positive, but uneven p orbitals, which aren't counted, often outweigh it.", "The gradient at Au is less sure than the known error says. Those of linear gold(I) were 11 to 38% too small, and those of square-planar gold(III) up to 1.9 mm/s off, most of all where the measured one is near zero.", "At Hf and Rh, a coarser mesh of k-points may change the gradient by up to a quarter, or by 0.04 × 10²¹ V/m² where it is small.", "The remaining notes are on the crystal's structure and ground state.", "The crystal lies 10 meV per atom above another structure of this formula, one from Alexandria in space group P4/nmm."]}, "run_times": {"this_property": ["r²SCAN single point with electric field gradients (8 atoms, 2,904 k-points): 4.7 min on 4 vCPUs (Intel Xeon).", "r²SCAN single point with electric field gradients on a coarser k-mesh as a check (8 atoms, 1,296 k-points): 2.5 min on 4 vCPUs (Intel Xeon).", "r²SCAN single point (8 atoms, 672 k-points): 45 s on 4 vCPUs (AMD EPYC).", "Together these used 32 vCPU-minutes."]}}